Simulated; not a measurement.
{"formula": "Ti3Ir", "space_group": "Immm", "property": "electric field gradients and quadrupole couplings", "method": {"name": "r²SCAN", "program": "dft", "known_error": "These runs use the DFT code's usual PAW data, as the ground state did."}, "notes": ["The gradients are for atoms at rest. Vzz is the tensor's principal value of largest size. A coupling is the size of eQVzz/h, for the isotope's tabulated quadrupole moment Q (Stone, IAEA, INDC(NDS)-0833, 2021). A site's number counts its element's sites in the structure's order.", "Spin–orbit coupling is left out, which can move the gradients at and beside Ir. In our tests it moved some heavy elements' by next to nothing, and Bi's in Bi₂Se₃ by over half.", "The gradients are those of the magnetic state, whose order, uneven filling of the orbitals or slight distortion can give a site a gradient or an asymmetry that the structure's symmetry forbids. Where it makes a site's atoms differ, the largest is given. An NQR line leaves out the hyperfine field of that order, which would split it."], "caution": "Some of these results are doubtful; see the notes after them.", "values": {"sites": {"Ti1": {"Vzz_1e21_V_per_m2": -1.7, "asymmetry": 0.2, "isotope": "49Ti", "quadrupole_coupling_size_MHz": 10.2, "highest_NQR_line_MHz": 2.17}, "Ti2": {"Vzz_1e21_V_per_m2": 3.55, "asymmetry": 0.12, "isotope": "49Ti", "quadrupole_coupling_size_MHz": 21.2, "highest_NQR_line_MHz": 4.54}, "Ir": {"Vzz_1e21_V_per_m2": 20.0, "asymmetry": 0.22, "Vzz_axis": "along a", "isotope": "191Ir", "quadrupole_coupling_size_MHz": 395, "highest_NQR_line_MHz": 199}}}, "structure": {"cell": {"a": 3.083, "b": 4.425, "c": 9.148}, "sites": [["Ti", "2a", 0, 0, 0], ["Ti", "4j", 0.5, 0, 0.2619], ["Ir", "2c", 0.5, 0.5, 0]], "relaxed_in": "r²SCAN", "starting_structure": "a calculated one from the Alexandria database"}, "ground_state": {"method": "r²SCAN", "program": "dft", "energy_above_hull_meV_per_atom": 5, "magnetic_order": "antiferromagnetic", "kind_of_order_is_decided_in_this_method": false}, "notes_on_the_results": {"notes": ["By Löwdin's projections in the DFT code, Ir's d orbitals hold 7.98 electrons, and dxy + dx²−y² − (dxz + dyz)/2 − dz² is +0.05, with z along the axis of Vzz. These counts move charge from anions to cations, so they compare only between sites with like neighbours, and to about 0.03 electron. A positive imbalance makes Vzz more positive, but uneven p orbitals, which aren't counted, often outweigh it.", "The gradient at Ir is less sure than the known error says.", "At Ti1 and Ti2, a coarser mesh of k-points may change the gradient by up to a quarter, or by 0.04 × 10²¹ V/m² where it is small.", "The remaining notes are on the crystal's structure and ground state.", "The crystal lies 5 meV per atom above another structure of this formula, a measured one (COD 1537950) in space group Pm-3n.", "The magnetic order is undecided, since the lowest states are too close to rank with confidence. Only some starts reach its moments, and DFT often gives such a metal moments that the real one lacks, so this one's may not be real."]}, "run_times": {"this_property": ["r²SCAN single point with electric field gradients (8 atoms, 3,600 k-points, spin-polarised): 6.5 min on 16 vCPUs (Intel Xeon).", "r²SCAN single point with electric field gradients on a coarser k-mesh as a check (8 atoms, 1,470 k-points, spin-polarised): 65 s on 16 vCPUs (Intel Xeon).", "r²SCAN single point (8 atoms, 2,048 k-points, spin-polarised): 1.7 min on 16 vCPUs (AMD EPYC).", "Together these used 2.5 vCPU-hours."]}}